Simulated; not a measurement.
{"formula": "Ba4Pt2Bi5", "space_group": "P2/m", "property": "orbital make-up of the electronic states", "method": {"name": "r²SCAN+rVV10, with Löwdin's projections of the states", "program": "our DFT code", "known_error": "In our tests on 61 crystals, our DFT code and VASP agreed within 0.05 eV on a centre and 1 point on a share nine times in ten, but another choice of orbitals often changes a share by 10 to 60% of itself, and typically moves a centre by 0.1 eV, or by 0.3 for an early metal's d and 0.7 for a metal's p."}, "notes": ["Our DFT code projects the states on free atoms' orbitals, made orthogonal by Löwdin's method, and our own script averages over energy, so counts and shares are approximate.", "A shell's centre is the mean energy of the middle 80% of its filled states, over all its element's atoms, and its marks are the means around their 10% and 90% points. Its count includes its share of the bonds, so a formally empty shell has one too.", "Energies are from the Fermi level, and states are counted down to −12 eV, or −17 for Ba 5p, Bi 6s and Bi 6p. A shell may have gaps between its marks, so its centre is a mean and needn't be a level. Weight in a distant band can pull a mark far out, and the centre too.", "Densities of states are of both spins, and are converged to about 5%, except beside narrow peaks and in dips. Those at the Fermi level are averaged over about 0.1 eV, so beside a steep edge they take in its tail.", "The rest of the states lies in shells that aren't named, such as most elements' outer s, or in no orbital, as between the atoms. Most metals' empty p shells aren't projected on, so their neighbours' counts and shares take in part of that weight.", "The empty d shell of Ba is projected on for the shares, and not for the counts.", "The d shell of Ba is wide enough to take in part of the neighbours' states, so its weight at the Fermi level can be too high.", "These states are calculated without spin–orbit coupling, which would split Ba 5p, Bi 6p and Pt 5d."], "structure": {"cell": {"a": 8.013, "b": 4.965, "c": 9.451, "beta": 90.48}, "sites": [["Ba", "2m", 0.2632, 0, 0.4013], ["Ba", "2m", 0.279, 0, 0.8655], ["Pt", "2n", 0.4157, 0.5, 0.6187], ["Bi", "1b", 0, 0.5, 0], ["Bi", "2n", 0.0786, 0.5, 0.6559], ["Bi", "2n", 0.3891, 0.5, 0.137]], "relaxed_in": "r²SCAN+rVV10", "starting_structure": "a calculated one from the Alexandria database"}, "values": {"filled_shells": {"Ba 5p": {"electrons_per_atom": 6.0, "centre_eV": -13.74, "lower_mark_eV": -14.0, "upper_mark_eV": -13.2}, "Pt 5d": {"electrons_per_atom": 9.3, "centre_eV": -2.75, "lower_mark_eV": -3.9, "upper_mark_eV": -1.2}, "Bi 6s": {"electrons_per_atom": 1.8, "centre_eV": -10.65, "lower_mark_eV": -12.0, "upper_mark_eV": -7.5}, "Bi 6p": {"electrons_per_atom": 3.9, "centre_eV": -2.19, "lower_mark_eV": -5.1, "upper_mark_eV": -0.6}}, "states_at_the_fermi_level_per_eV_per_atom": 0.35, "mean_states_per_eV_per_atom_in_ranges_from_the_fermi_level": {"−1.5 to 0 eV": 0.72, "−0.3 to 0 eV": 0.41, "0 to 0.3 eV": 0.36, "0 to 1.5 eV": 0.47}, "shares_at_the_fermi_level_percent": {"Bi 6p": 52, "Ba 5d": 20, "Pt 5d": 18, "Bi 6s": 3, "the rest": 7}, "states_at_the_fermi_level_per_eV_per_atom_of_its_element": {"Ba 5d": 0.2, "Pt 5d": 0.36, "Bi 6s": 0.022, "Bi 6p": 0.4}}, "ground_state": {"method": "r²SCAN+rVV10", "program": "our DFT code", "energy_above_hull_meV_per_atom": 44, "magnetic_order": "none"}, "notes_on_the_results": {"notes": ["Within 1.5 eV of the Fermi level the density of states, per eV and atom and averaged over about 0.1 eV, is highest (1.11) at −1.25 eV. Within 1.5 eV of the Fermi level it is lowest (0.31) at +0.35 eV."]}, "run_times": {"this_property": ["Our DFT code, r²SCAN+rVV10 single point with density of states, 2 runs (11 atoms, 140 k-points, 728-point k-mesh for the density of states): 47 to 54 s each on 16 vCPUs (AMD EPYC).", "Of these, the runs added for the analysis of the shells (methods run: r²SCAN+rVV10) used 14 vCPU-minutes.", "Of these, the runs added for the analysis of the Fermi level (methods run: r²SCAN+rVV10) used 13 vCPU-minutes.", "A calculation may also rest on runs that weren't added for it."]}}